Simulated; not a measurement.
{"formula": "Rb2Li2PuSe4", "space_group": "C2/m", "property": "magnetic ordering temperature, exchange couplings and magnons", "method": {"name": "r²SCAN linear response, with a classical Monte Carlo", "program": "The DFT code and UppASD 6.0.2", "known_error": "Our tests had too few crystals with such spins to give its error."}, "notes": ["These values belong to the calculated collinear order, which may well not be the real one, and another order would have others.", "The spins are turned slightly, with all the electrons free to relax, and the energy is mapped on E = −Σ J e·e over pairs of unit vectors, so a positive J favours parallel spins.", "The response is on a k-mesh of 100 points, with 192 empty bands and a smearing of 0.05 eV.", "The Curie–Weiss temperature is much rougher than an ordering temperature, and can have the wrong sign where couplings compete.", "With the same couplings, quantum spins S would have mean-field and Curie–Weiss temperatures (S + 1)/S times as large as these classical ones.", "The remaining notes are on the crystal's structure and ground state.", "A partly filled 5f shell has several states in r²SCAN, and a calculation can end in one that is up to 0.1 eV per atom above the lowest, with another gap and another ranking of the magnetic orders.", "r²SCAN puts the filled 5f levels of plutonium too high and the empty ones too low, so the real gap may be much wider than r²SCAN's.", "With spin–orbit coupling a gap in r²SCAN+rVV10 is usually too narrow, so it needn't be nearer the real one than the gap without.", "r²SCAN+rVV10 can choose the wrong magnetic order, or give one to a crystal that really has none."], "caution": "Some of these results are doubtful; see the notes after them.", "values": {"neel_temperature_K": null}, "structure": {"cell": {"a": 15.385, "b": 4.262, "c": 7.874, "beta": 109.5}, "sites": [["Rb", "4i", 0.1379, 0, 0.5624], ["Li", "4i", 0.3175, 0, 0.0089], ["Pu", "2a", 0, 0, 0], ["Se", "4i", 0.1937, 0, 0.1678], ["Se", "4i", 0.4833, 0, 0.229]], "relaxed_in": "r²SCAN+rVV10", "starting_structure": "a calculated one from the Alexandria database"}, "ground_state": {"method": "r²SCAN+rVV10", "program": "dft", "energy_above_hull_meV_per_atom": 0, "magnetic_order": "antiferromagnetic", "kind_of_order_is_decided_in_this_method": false}, "notes_on_the_results": {"notes": ["Because of the f moments of Pu, none of the figures below is given as a value.", "In this calculation it is an insulator. Its spins are Pu 4.02 μB, with what they induce around them. Spin–orbit coupling is left out, and the functional describes the f moments of Pu badly, so what follows may be far from the truth.", "The chief couplings in meV, each with the first atom's number of such neighbours and how their spins lie: Pu–Pu +18.4 (2 at 4.26 Å, parallel), −0.26 (2 at 7.87 Å, opposed), −0.6 (4 at 7.98 Å, parallel).", "All of one atom's couplings add up to: Pu +34.5 meV. In such a sum each counts as positive where it favours this order. The model fades them out between 7 and 14 Å, and each sum is of the faded ones, though the chief couplings are given whole. In the model, parallel spins lie 0.57 meV per spin above this order, with the structure held.", "Cooled in UppASD, the model ends in another collinear order, 2.4 meV per spin below this order. That gain is 12.1% of the cooled state's energy. In that state the Pu–Pu pairs at 7.98 Å that are parallel in this order have a mean cosine of −1.00, and the Pu–Pu pairs at 10.00 Å that are parallel in this order have a mean cosine of −1.00.", "In a classical Monte Carlo (UppASD) the cooled state orders at 50 K, against 152 K in mean field. That state isn't the collinear order that was calculated. The Curie–Weiss temperature is +129 K for these classical spins.", "The remaining notes are on the crystal's structure and ground state.", "The ground state's moments on plutonium are the spins alone, without the orbital moments that spin–orbit coupling brings. The real moments on plutonium, and their order, may be quite different, or they may vanish.", "The magnetic order is undecided, since the lowest states are too close to rank with confidence.", "The magnetic order is in doubt, since the runs that ranked the orders may have filled the orbitals differently."]}, "run_times": {"this_property": ["r²SCAN single point (18 atoms, 40 k-points, spin-polarised, light settings): 25 s on 16 vCPUs (Intel Xeon).", "r²SCAN single point with exchange couplings (18 atoms, 100 k-points, spin-polarised): 14 min on 32 vCPUs (Intel Xeon).", "UppASD, classical Heisenberg Monte Carlo temperature scan with the model's ground state (2 spins and 44 couplings per cell, supercells of some thousands of spins): 17 s on 16 vCPUs (Intel Xeon).", "Together these used 7.7 vCPU-hours."]}}